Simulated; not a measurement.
{"formula": "K2Sn(NH2)6", "space_group": "R-3", "property": "electric field gradients and quadrupole couplings", "method": {"name": "r²SCAN", "program": "dft", "known_error": "In our tests on 74 crystals, 83 quadrupole couplings of various elements lay typically 10% from the measured ones, and within 25% four times in five, though small ones can be far off."}, "notes": ["The gradients are for atoms at rest. Vzz is the tensor's principal value of largest size. A coupling is the size of eQVzz/h, for the isotope's tabulated quadrupole moment Q (Stone, IAEA, INDC(NDS)-0833, 2021). A site's number counts its element's sites in the structure's order.", "Spin–orbit coupling is left out, which can move the gradients at and beside Sn. In our tests it moved some heavy elements' by next to nothing, and Bi's in Bi₂Se₃ by over half.", "Our tests had no ²H, and no ¹⁴N in a molecule. Where water or a CH₃, NH₃ or NH₄ group turns, a measured coupling is an average, and can be far smaller.", "The remaining notes are on the crystal's structure and ground state.", "The gap in r²SCAN is typically 20 to 30% too narrow, by our tests."], "values": {"sites": {"K": {"Vzz_1e21_V_per_m2": -1.73, "asymmetry": 0.0, "isotope": "39K", "quadrupole_coupling_size_MHz": 2.53, "highest_NQR_line_MHz": 1.26}, "Sn": {"Vzz_1e21_V_per_m2": 1.47, "asymmetry": 0.0}, "N": {"Vzz_1e21_V_per_m2": -6.55, "asymmetry": 0.69, "Vzz_axis": "at 77° to the line to its nearest atom, an H", "isotope": "14N", "quadrupole_coupling_size_MHz": 3.24, "highest_NQR_line_MHz": 2.99}, "H1": {"Vzz_1e21_V_per_m2": 3.78, "asymmetry": 0.09, "isotope": "2H", "quadrupole_coupling_size_MHz": 0.261, "highest_NQR_line_MHz": 0.202}, "H2": {"Vzz_1e21_V_per_m2": 3.75, "asymmetry": 0.1, "isotope": "2H", "quadrupole_coupling_size_MHz": 0.259, "highest_NQR_line_MHz": 0.201}}}, "structure": {"cell": {"a": 6.317, "c": 20.026}, "sites": [["K", "6c", 0, 0, 0.178], ["Sn", "3a", 0, 0, 0], ["N", "18f", 0.003, 0.2795, 0.0657], ["H", "18f", 0.0421, 0.7636, 0.2957], ["H", "18f", 0.0692, 0.5534, 0.2584]], "relaxed_in": "r²SCAN", "starting_structure": "a calculated one from the Materials Project"}, "ground_state": {"method": "r²SCAN", "program": "dft", "energy_above_hull_meV_per_atom": 0, "magnetic_order": "none"}, "notes_on_the_results": {"notes": ["By Löwdin's projections, N's p orbital along the axis of Vzz holds 1.75 electrons, and the two across it 1.36 each on average. These counts move charge from anions to cations, so they compare only between sites with like neighbours, and to about 0.03 electron. In our tests such counts followed large changes of a gradient, but not always those of about 10%."]}, "run_times": {"this_property": ["r²SCAN single point with electric field gradients (21 atoms, 196 k-points): 5 s on 16 vCPUs (AMD EPYC).", "r²SCAN single point (21 atoms, 196 k-points): 7 s on 16 vCPUs (AMD EPYC).", "Together these used 3.2 vCPU-minutes."]}}